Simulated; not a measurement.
{"formula": "C24H12F8I2N6O2", "space_group": "P-1", "property": "spin–orbit splittings at the band edges", "method": {"name": "r²SCAN with spin–orbit coupling", "program": "dft", "known_error": "In our tests on 11 semiconductors with no atom heavier than tellurium, r²SCAN's split-off energies were typically 5% under the measured ones (in Carrier and Wei, arXiv:cond-mat/0403409), while its gaps are usually too narrow, and its spin splittings have had only one test against measurement (Sakano et al., arXiv:1205.3005)."}, "notes": ["The bands, and so the gap, were made self-consistent with spin–orbit coupling, with no atom moved.", "The crystal has an inversion, which with time reversal keeps every level twofold, so no band's spins are split.", "Coordinates of k are in the reciprocal axes of the conventional cell."], "caution": "The crystal's structure or ground state is in some doubt; see the notes after the results.", "structure": {"cell": {"a": 5.617, "b": 10.1, "c": 11.442, "alpha": 77.43, "beta": 77.69, "gamma": 81.62}, "sites": [["C", "2i", 0.0034, 0.0864, 0.2749], ["C", "2i", 0.0432, 0.6181, 0.5884], ["C", "2i", 0.0824, 0.6025, 0.2757], ["C", "2i", 0.1285, 0.4633, 0.3221], ["C", "2i", 0.1336, 0.9962, 0.6269], ["C", "2i", 0.2304, 0.9457, 0.8562], ["C", "2i", 0.2535, 0.6748, 0.1904], ["C", "2i", 0.3295, 0.0531, 0.647], ["C", "2i", 0.361, 0.403, 0.2773], ["C", "2i", 0.3785, 0.0269, 0.7639], ["C", "2i", 0.4685, 0.5247, 0.8093], ["C", "2i", 0.481, 0.613, 0.1443], ["H", "2i", -0.016, 0.7253, 0.5561], ["H", "2i", 0.1584, 0.1306, 0.2877], ["H", "2i", 0.2597, 0.9255, 0.9493], ["H", "2i", 0.4355, 0.1184, 0.5721], ["H", "2i", 0.4513, 0.399, 0.5603], ["H", "2i", 0.474, 0.9295, 0.2155], ["O", "2i", 0.3958, 0.6591, 0.463], ["N", "2i", 0.0441, 0.8895, 0.8369], ["N", "2i", 0.0815, 0.0315, 0.5087], ["N", "2i", 0.2593, 0.5663, 0.5473], ["I", "2i", 0.2641, 0.2747, 0.9882], ["F", "2i", 0.1307, 0.3282, 0.6845], ["F", "2i", 0.1941, 0.8087, 0.1541], ["F", "2i", 0.2524, 0.5913, 0.8474], ["F", "2i", 0.4238, 0.2707, 0.3186]], "relaxed_in": "r²SCAN+rVV10", "starting_structure": "a measured one from the Crystallography Open Database"}, "values": {"r²SCAN_gap_without_the_coupling_eV": 1.89, "r²SCAN_gap_with_the_coupling_eV": 1.87, "valence_top_at": "zone-boundary point k = (0.5, 0.5, 0)", "conduction_bottom_at": "near k = (0.5, 0.08, 0)", "valence_spin_splitting_meV": 0, "valence_spin_splitting_coefficient_α_eV_Å": 0, "conduction_spin_splitting_meV": 0, "conduction_spin_splitting_coefficient_α_eV_Å": 0}, "ground_state": {"method": "r²SCAN+rVV10", "program": "dft", "energy_above_hull_meV_per_atom": 424, "magnetic_order": "none"}, "notes_on_the_results": {"notes": ["Without the coupling, neither edge is a threefold level that lies clear of the other bands, so no split-off energy is given.", "The remaining notes are on the crystal's structure and ground state.", "In our tests on crystals of molecules, so narrow a gap in r²SCAN+rVV10 was typically 25 to 40% narrower than HSE06's, which may itself be too narrow."]}, "run_times": {"this_property": ["r²SCAN single point, 2 runs (54 atoms): 18 s (16 k-points) and 29 s (72 k-points) on 16 vCPUs (Intel Xeon).", "r²SCAN single point with band energies, 2 runs (54 atoms, 16 k-points): 19 s (bands at 44 k-points) and 31 s (bands at 75 k-points) on 16 vCPUs (AMD EPYC).", "r²SCAN+SOC single point with band energies (54 atoms, 16 k-points, with a search for the band edges over many further k-points): 60 s on 16 vCPUs (Intel Xeon).", "Together these used 42 vCPU-minutes."]}}